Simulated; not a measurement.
{"formula": "HfO2", "space_group": "P4_2/nmc", "property": "lattice thermal conductivity", "of": {"temperature_K": 300}, "method": {"name": "the phonons' Boltzmann equation with three-phonon, four-phonon and isotope scattering, and wave-like tunnelling between branches, on forces from r²SCAN", "program": "The DFT code, phono3py 4.13 and FourPhonon 1.3, with our own scripts for the force constants", "known_error": "In our test of r²SCAN near 300 K on 7 crystals with such strongly damped phonons, it was typically a factor of 1.4 from the measured value, and mostly too low."}, "notes": ["The conductivity is a mean over directions, for the perfect lattice as it is at 0 K, whether or not that survives to this temperature.", "The force constants were fitted to the forces in 108 randomly displaced supercells, with Born charges found by perturbation theory with r²SCAN.", "The strongest bonds set the cubic forces' share, which says little of a loosely held atom.", "The carriers' medians are weighted by the heat that each mode carries, and that of the free path needn't be the product of the other two. These medians follow whichever modes still carry the heat, so more scattering can raise them.", "Branches are counted from the lowest at each wavevector.", "The phonons' mesh has 2,025 wavevectors, and a listed mode's share of the heat is that of all its equivalent wavevectors together. The modes nearest Γ also stand for the longer waves that the mesh misses, so their shares, and those of the lowest frequencies, depend on the mesh. The four-phonon rates are sampled at random, so the lifetime and share of a mode that is scattered mostly that way can be far off.", "Tunnelling between branches is in the conductivity, and is left out of the shares of the heat and of the medians. Tunnelling isn't calculated again for any figure in grains, with one isotope or without four-phonon scattering.", "The grains' walls are taken to scatter every phonon.", "Wavevectors q are in the reciprocal axes of the conventional cell.", "The values leave out spin–orbit coupling.", "The remaining notes are on the crystal's structure and ground state.", "The gap in r²SCAN is typically 20 to 30% too narrow, by our tests."], "caution": "Some of these results are doubtful; see the notes after them.", "structure": {"origin_choice": 2, "cell": {"a": 3.577, "c": 5.202}, "sites": [["Hf", "2a", 0.75, 0.25, 0.75], ["O", "4d", 0.25, 0.25, 0.0539]], "relaxed_in": "r²SCAN", "starting_structure": "a calculated one from the Materials Project"}, "values": {"conductivity_W_per_m_K": 3.9, "conductivity_by_axis_W_per_m_K": {"a": 4.1, "b": 4.1, "c": 3.4}, "isotopically_pure_conductivity_W_per_m_K": 3.9, "conductivity_in_100_nm_grains_W_per_m_K": 3.6, "lattice_thermal_diffusivity_mm2_per_s": 1.4, "isochoric_heat_capacity_MJ_per_m3_K": 2.84, "heat_carriers": {"median_free_path_nm": 1.5, "median_speed_km_per_s": 3.9, "median_lifetime_ps": 0.36, "percent_of_heat_capacity_that_carries_half_the_heat": 17}, "frequency_below_which_heat_is_carried_cm-1": {"50%": 158, "90%": 485}, "percent_of_heat_by_frequency_cm-1": {"0 to 100": 37, "100 to 200": 19, "200 to 300": 10, "300 to 400": 15, "400 to 500": 10, "500 to 600": 7, "over 600": 2}, "percent_of_heat_by_branch": {"1": 9, "2": 16, "3": 15, "4": 3, "5": 5, "6": 4, "7 to 18": 47}, "modes_that_carry_the_most_heat": [{"branch": 3, "at": "q = (1/15, 0, 0)", "equivalent_wavevectors": 4, "frequency_cm-1": 38, "speed_km_per_s": 5.9, "lifetime_ps": 11, "percent_of_heat": 2.5}, {"branch": 3, "at": "q = (1/15, 1/15, 0)", "equivalent_wavevectors": 4, "frequency_cm-1": 59, "speed_km_per_s": 6.4, "lifetime_ps": 11, "percent_of_heat": 2.4}, {"branch": 2, "at": "q = (1/15, 1/15, 1/9)", "equivalent_wavevectors": 8, "frequency_cm-1": 40, "speed_km_per_s": 4.2, "lifetime_ps": 10, "percent_of_heat": 1.9}, {"branch": 2, "at": "q = (2/15, 1/15, 1/9)", "equivalent_wavevectors": 16, "frequency_cm-1": 46, "speed_km_per_s": 4.2, "lifetime_ps": 4.9, "percent_of_heat": 1.5}, {"branch": 3, "at": "q = (0, 0, 1/9)", "equivalent_wavevectors": 2, "frequency_cm-1": 39, "speed_km_per_s": 5.6, "lifetime_ps": 13, "percent_of_heat": 1.4}, {"branch": 3, "at": "q = (1/15, 0, 1/9)", "equivalent_wavevectors": 8, "frequency_cm-1": 44, "speed_km_per_s": 4.6, "lifetime_ps": 4.8, "percent_of_heat": 1.2}, {"branch": 2, "at": "q = (1/15, 0, 1/9)", "equivalent_wavevectors": 8, "frequency_cm-1": 34, "speed_km_per_s": 3.7, "lifetime_ps": 6.8, "percent_of_heat": 1.1}, {"branch": 3, "at": "q = (1/15, 1/15, 1/9)", "equivalent_wavevectors": 8, "frequency_cm-1": 58, "speed_km_per_s": 5.5, "lifetime_ps": 3.1, "percent_of_heat": 1.0}], "heat_capacity_weighted_anharmonic_linewidth_percent_of_frequency": 7.3, "cubic_forces_at_classical_thermal_displacements_percent_of_harmonic": 12, "four_phonon_percent_of_heat_carrying_phonons_scattering": 17, "tunnelling_percent_of_conductivity": 12}, "measured": ["Measured on HfO2 (phase not stated): thermal conductivity 1.1 W/(m K) (298 K).", "Measured on HfO2 (monoclinic, P21/c): thermal conductivity 1.14 W/(m K).", "Measured on HfO2 (phase not stated): thermal conductivity 1.73 W/(m K) (ceramic).", "Measured on HfO2 (phase not stated): thermal conductivity 1.7 W/(m K) (298 K, typical insulator ceramic, specific gravity 9.0).", "Measured on HfO2 (phase not stated): thermal conductivity 1.67 W/(m K) (311 K).", "Measured on HfO2 (monoclinic, P21/c): thermal conductivity 1.67 W/(m K) (311 K)."], "ground_state": {"method": "r²SCAN", "program": "dft", "energy_above_hull_meV_per_atom": 48, "magnetic_order": "none"}, "notes_on_the_results": {"notes": ["The conductivity would be 23% higher without four-phonon scattering, and 3% lower in the relaxation-time approximation.", "Our own correction for the longest sound waves, which phono3py's mesh samples poorly, gives 4% of the conductivity.", "At 300 K its phonons are strongly damped. Heat then also shifts their frequencies, which is left out, and can change the value by a third or more.", "A separate calculation of its harmonic spectrum, by frozen waves, found no imaginary mode at its own wavevectors.", "The remaining notes are on the crystal's structure and ground state.", "The crystal lies 48 meV per atom above another structure of this formula, a measured one (COD 1528988) in space group P2_1/c."]}, "run_times": {"this_property": ["Drawing of randomly displaced supercells: 1 s on 4 vCPUs (AMD EPYC).", "r²SCAN single point, 112 runs: from 6 s (18 atoms, 12 k-points) to 48 s (30 atoms, 20 k-points) on 4 vCPUs, summing to 34 min.", "r²SCAN DFPT permittivity and Born charges with their ground state (6 atoms, 150 k-points, 600-point k-mesh for the field's response in a reduced basis): 66 s on 4 vCPUs (AMD EPYC).", "phono3py and FourPhonon, phonon Boltzmann transport with three-phonon scattering and randomly sampled four-phonon processes, after a fit of force constants to given forces (6 atoms, 2,025 three-phonon q-points): 4.2 min on 16 vCPUs (AMD EPYC).", "Together these used 3.5 vCPU-hours."]}}